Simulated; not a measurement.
{"title": "Dissociative adsorption, on bare wurtzite ZnO(10-10): TiCl₄ dissociates at its bond to Cl", "sort": "dissociative adsorption", "process": "Steps of this sort occur in chemical vapour and atomic layer deposition. These molecules and this surface are one of many combinations that were calculated for comparison, and need not be a working process.", "equation": "TiCl₄ → TiCl₃* + Cl*", "notation": "A star marks what is bound to the surface.", "surface": "bare wurtzite ZnO(10-10)", "molecules": ["TiCl₄, titanium tetrachloride"], "series": [{"series": "on several surfaces: TiCl₄ dissociates at its bond to Cl", "what_changes": "the surface", "here": "bare wurtzite ZnO(10-10)"}, {"series": "on bare wurtzite ZnO(10-10): MCl₄ dissociates at its bond to Cl", "what_changes": "the central atom M", "here": "Ti"}, {"series": "on bare wurtzite ZnO(10-10): TiL₄ dissociates at its bond to L", "what_changes": "the ligand L", "here": "Cl"}, {"series": "on bare wurtzite ZnO(10-10): TiCl₄ loses one Cl after another, the first as it arrives from the gas", "what_changes": "the number of ligands already lost", "here": 0}], "method": {"slab": "The slab was cut from the bulk crystal, with 4 bilayers, of which the lowest 2 are held. Its back is bare and relaxed. The cell has r²SCAN+rVV10's own lattice constants. For this record DFT relaxed all but the 64 held atoms of the slab's 128 (Zn₆₄O₆₄), in a periodic cell of 12.90 by 10.39 Å at 90° (1.34 nm²) that is 27.5 Å high. Any DFT that went into making the slab beforehand, as for its lattice constants, was done in our DFT code, another plane-wave PAW code.", "dft": "Plane-wave PAW DFT in VASP 6.6.1, with a cutoff of 500 eV, the Γ point alone, Gaussian smearing of 0.01 eV and a dipole correction. Each gas is one molecule in a box, at the same cutoff. The PAW datasets are VASP's Cl_h, O_GW_new, Ti_sv_GW and Zn_GW, whose projectors are applied in real space on slabs. Structures were converged on r²SCAN+rVV10's own forces, to 0.03 eV/Å unless a doubt says otherwise, by our optimiser, in which a learned potential only chooses the next point. Each energy is then a single point from a fresh start, with its total moment held at a whole number. Where a closed shell on a slab had orbitals that polarise easily, or a narrow gap, a start with opposed moments was tried too, and a triplet if that won, if the gap was narrow or, in r²SCAN+rVV10, if one atom had filled and empty levels close together. A molecule with a small gap was tried at other total moments. Other methods began from r²SCAN+rVV10's moments, and on a slab kept an open shell's total. The lowest state is given, and that search can miss a lower one. The values in HSE06-D3(BJ), rev-vdW-DF2 and RPBE are such single points on r²SCAN+rVV10's structures, and not those methods' own minima or saddles. RPBE has no dispersion term, so can put a state that dispersion binds, as it does a large adsorbed molecule, far too high. Short launches in RPBE start each run, seed its spins, and print the charges of r²SCAN+rVV10's orbitals, which they then hold still. Their energies and forces, of which VASP can warn, aren't used.", "search": "Paths were searched with the potential PET-MAD (PET-MAD-S 1.6, learned from r²SCAN without spin), with D3(BJ) added. From 8 choices of reacting atoms it relaxed 222 poses with the bonds half made, tried to climb from 38 of them to saddles, and drove the bonds from 20 other starts, and found 19 paths, repeats included. The choices were of these sorts: with the molecule's Ti brought to an O atom bonded to three Zn, and its Cl to a Zn atom bonded to three O, across the bond between those; with the molecule's Ti brought to an O atom bonded to three Zn, and its Cl to a Zn atom bonded to three O; with the molecule's Ti brought to an O atom bonded to four Zn, and its Cl to a Zn atom bonded to three O, across the bond between those. A second learned potential made 140 further searches for saddles and relaxed 200 poses of the adsorbed gas. 2 of the lowest paths were then tried in DFT. A path, or another reaction altogether, may exist.", "zero_point_terms": "They are harmonic, from the vibrations of 12 atoms at and around the reacting bonds, with all the others held. Each is for r²SCAN+rVV10's own states, and needn't suit a method whose value is between others. DFT's are from central differences of 0.03 Å, which soften the turning of an X–H, so that a free H₂'s or HF's reads up to about 200i cm⁻¹. "}, "known_errors": ["This sort of step missed our check against measurements. Against 2 measured activation energies of water's and methanol's sticking on Si(001), with zero-point terms added, r²SCAN+rVV10 was off by 0.45 eV on average (123% of their mean size), and too low in each. On the same structures the error was 0.27 eV (74%) in HSE06-D3(BJ), 0.33 eV (92%) in rev-vdW-DF2, 0.15 eV (40%) in RPBE. An apparent activation energy of sticking is only a rough measure of the saddle's energy from the gas. No precursor was checked. These checks, and any counts of repeated searches, are from calculations in our DFT code, another code. On our DFT code's structures for 81 cases, VASP's barriers and energies differed from that code's by a mean 0.016 eV in r²SCAN+rVV10 (1.4% of their mean size), by 0.009 eV or less in HSE06-D3(BJ) and RPBE (under 1%), and by 0.031 eV in rev-vdW-DF2 (3%). In the 38 quickest of 64 cases that were repeated whole, r²SCAN+rVV10's values differed by a median 0.013 eV (1%). But three of those searches ended with another path or site, and had values up to fourfold, or 1.5 eV, apart.", "In 97 random steps of this kind, searched with one potential, a second search with twice the tries found a path more than 0.1 eV lower, or one with no barrier, in 16, where barriers averaged 0.9 eV. Three slower ones hadn't ended, and neither search can find a mechanism that wasn't among its routes.", "In our DFT code, a finer k-mesh moved barriers and reaction energies by under 0.01 eV on average (under 1%), and by 0.17 eV at most.", "Energies are electronic ones, extrapolated to no smearing, with no zero-point, thermal or entropy terms and no spin–orbit coupling. They hold for this slab and coverage, and the slab's size wasn't varied for this case."], "doubts": ["Some of these results are doubtful; see the notes after them."], "reacting_bonds": {"where_the_product's_search_began": "with the molecule's Ti brought to an O atom bonded to four Zn, and its Cl to a Zn atom bonded to three O, across the bond between those", "bonds_to_form": ["Ti129–O105", "Cl130–Zn113"], "bonds_to_break": ["Ti129–Cl130"], "bonds_free_to_break_or_stay": ["O105–Zn113"]}, "outcome": "No path for this step was found, so the barrier is unknown. One search ended thus: “The search hadn't ended after 93 DFT calculations.” The surface after the step is the product that the potential put first, relaxed by DFT. The lowest product found is another.", "values": [{"quantity": "barrier", "definition": "No path was found.", "eV": null}, {"quantity": "adsorption energy", "definition": "The energy of the adsorbed complex less that of the reactants apart. It's negative where the gas binds, before it reacts. Places near the reacting sites were searched, and DFT also began from the lowest pose of a separate search over the whole face.", "eV": {"r²SCAN+rVV10": -3.37, "HSE06-D3(BJ)": -3.53, "rev-vdW-DF2": -2.85, "RPBE": -1.35}, "agreement": "The slab's 3 methods with dispersion agree on the sign, and span 0.68 eV, or 20% of r²SCAN+rVV10's value. RPBE, without dispersion, has the same sign as r²SCAN+rVV10.", "zero_point_term_to_add_eV": {"r²SCAN+rVV10": 0.03}}, {"quantity": "reaction energy, with further reactions", "definition": "The energy of the surface after the step less that of the reactants apart. It's negative where the step releases energy. It isn't that of the equation as written, since other bonds have changed too (in the surface after the step, Zn114–Cl131, Zn120–Cl131, O122–Ti129 and O128–Ti129 formed, and Ti129–Cl131 parted).", "eV": {"r²SCAN+rVV10": -2.94, "HSE06-D3(BJ)": -3.13, "rev-vdW-DF2": -2.54, "RPBE": -1.44}, "agreement": "The slab's 3 methods with dispersion agree on the sign, and span 0.59 eV, or 20% of r²SCAN+rVV10's value. RPBE, without dispersion, has the same sign as r²SCAN+rVV10.", "zero_point_term_to_add_eV": {"r²SCAN+rVV10": 0.01}}, {"quantity": "reaction energy to the lowest product found", "definition": "The same equation's energy, to the lowest product of a separate search over sites and conformers, which a learned potential proposed and DFT relaxed. No path to that product was calculated. This case's series take this value. Its route or site, before it relaxed: with the molecule's Ti brought to an O atom bonded to three Zn, and its Cl to a Zn atom bonded to three O. In it Zn114 is bonded to O106, O108, O121 and Cl131; O128 is bonded to Ti129, Zn120, Zn98 and Zn104; Ti129 is bonded to O122, O128, Cl133, Cl130 and Cl132; Cl131 is bonded to Zn114 and Zn116.", "eV": {"r²SCAN+rVV10": -3.55, "HSE06-D3(BJ)": -3.75, "rev-vdW-DF2": -3.01, "RPBE": -1.77}, "agreement": "The slab's 3 methods with dispersion agree on the sign, and span 0.74 eV, or 21% of r²SCAN+rVV10's value. RPBE, without dispersion, has the same sign as r²SCAN+rVV10."}], "notes": ["HSE06-D3(BJ)'s exact exchange is on VASP's coarser grid (PRECFOCK = Fast). "], "states": {"about": "All of these are r²SCAN+rVV10's, unless a key names another method. An atom's number is its place in the cell, and a bonded neighbour is any atom within about 1.3 times the sum of the covalent radii, which at a saddle can be a mere contact. Energies count from the surface before the step, with any arriving gas far away. A slab's gap and edges are those of the whole thin slab at its k-points, surface states and underside included, so they aren't the material's own. Where a molecule has no bound empty level, its LUMO is a state of its box. The dipole is the whole cell's, and is positive where its positive end is on top. Bader's charges are from VASP's smooth valence density, in basins that critic2 found, and in tests lay up to 0.23 e from those of our DFT code (about 6% of Si's, and 10% of H's). ", "in_order": [{"state": "the surface before the step", "is": "a minimum", "lengths_Å": {"O105–Zn113": 1.91}, "bonded_neighbours_Å": {"O105": "Zn119 1.91, Zn113 1.91, Zn98 1.97, Zn81 2.02", "Zn113": "O121 1.84, O107 1.91, O105 1.91"}, "bader_charges_e": {"O105": -1.25, "Zn113": 1.22}, "gap_eV": {"r²SCAN+rVV10": 1.23, "HSE06-D3(BJ)": 2.51}, "band_edges_from_the_vacuum_eV": {"r²SCAN+rVV10": {"highest_filled": -5.91, "lowest_empty": -4.68}, "HSE06-D3(BJ)": {"highest_filled": -6.73, "lowest_empty": -4.22}}, "dipole_e_Å": -0.02}, {"state": "the arriving gas", "is": "a molecule of TiCl₄", "lengths_Å": {"Ti129–Cl130": 2.17}, "bonded_neighbours_Å": {"Ti129": "Cl133 2.17, Cl132 2.17, Cl130 2.17, Cl131 2.17", "Cl130": "Ti129 2.17"}, "bader_charges_e": {"Ti129": 2.01, "Cl130": -0.5}, "homo_lumo_gap_eV": {"r²SCAN+rVV10": 4.08, "HSE06-D3(BJ)": 5.12}}, {"state": "the adsorbed complex", "is": "a minimum off the path, the lowest that was found with the gas whole, which may lie at another site", "energy_eV": -3.37, "lengths_Å": {"Ti129–Cl130": 2.52, "Ti129–O122": 1.87, "Ti129–O128": 1.87}, "bonded_neighbours_Å": {"O122": "Ti129 1.87, Zn98 2.02, Zn100 2.07, Zn114 2.12", "O128": "Ti129 1.87, Zn98 2.01, Zn104 2.07, Zn120 2.11", "Ti129": "O122 1.87, O128 1.87, Cl133 2.49, Cl132 2.49, Cl131 2.52, Cl130 2.52", "Cl130": "Zn114 2.29, Ti129 2.52"}, "bader_charges_e": {"O122": -1.18, "O128": -1.18, "Ti129": 2.13, "Cl130": -0.58, "sum over the atoms from the gas": -0.25}, "gap_eV": {"r²SCAN+rVV10": 1.26, "HSE06-D3(BJ)": 2.54}, "dipole_e_Å": -0.4, "other_bonds_since_the_reactants": "Zn113–Cl132, Zn114–Cl130, Zn119–Cl133, Zn120–Cl131, O122–Ti129 and O128–Ti129 formed"}, {"state": "the surface after the step", "is": "a minimum", "energy_eV": -2.94, "lengths_Å": {"Ti129–O105": 1.91, "Cl130–Zn113": 2.33, "Ti129–Cl130": 4.2, "O105–Zn113": 2.06}, "bonded_neighbours_Å": {"O105": "Ti129 1.91, Zn98 2.00, Zn113 2.06, Zn119 2.13", "Zn113": "O121 1.87, O107 2.01, O105 2.06, Cl130 2.33", "Ti129": "O105 1.91, O122 1.93, O128 1.94, Cl133 2.21, Cl132 2.58, Cl131 2.76", "Cl130": "Zn115 2.32, Zn113 2.33"}, "bader_charges_e": {"O105": -1.2, "Zn113": 1.25, "Ti129": 2.18, "Cl130": -0.59, "sum over the atoms from the gas": -0.19}, "gap_eV": {"r²SCAN+rVV10": 1.2, "HSE06-D3(BJ)": 2.41}, "band_edges_from_the_vacuum_eV": {"r²SCAN+rVV10": {"highest_filled": -6.73, "lowest_empty": -5.52}, "HSE06-D3(BJ)": {"highest_filled": -7.56, "lowest_empty": -5.15}}, "dipole_e_Å": -0.68, "other_bonds_since_the_reactants": "Zn114–Cl131, Zn115–Cl130, Zn119–Cl132, Zn120–Cl131, O122–Ti129 and O128–Ti129 formed, and Zn81–O105 and Ti129–Cl131 parted"}]}, "structures": {"about": "Positions in Å of the reacting groups and the atoms that hold them, with the vacuum along +z. The slab is periodic in its plane, so two bonded atoms may be printed a cell apart. The minima and saddles are r²SCAN+rVV10's.", "the surface before the step": "Zn81 0.01 2.58 12.45; Zn98 0.01 -0.02 14.51; O105 0.02 1.94 14.36; O107 3.24 1.94 14.36; Zn113 1.63 2.76 14.99; Zn114 1.62 -2.44 14.99; Zn115 4.86 2.76 14.99; Zn119 -1.60 2.76 14.99; Zn120 -1.60 7.96 14.99; O121 1.62 4.57 15.34; O122 1.62 -0.63 15.34; O128 -1.60 -0.63 15.34", "the surface after the step": "Zn81 0.01 2.73 12.16; Zn98 0.11 0.16 14.00; O105 0.14 1.60 15.40; O107 3.13 1.89 14.31; Zn113 1.87 2.67 15.66; Zn114 1.47 -2.64 15.29; Zn115 4.75 2.62 15.34; Zn119 -1.70 2.64 15.66; Zn120 -1.51 -2.65 15.26; O121 1.59 4.48 15.28; O122 1.40 -0.65 15.39; O128 -1.37 -0.64 15.24; Ti129 -0.04 0.03 16.48; Cl130 3.50 2.16 17.25; Cl131 -0.16 -2.64 17.19; Cl132 -2.05 1.31 17.47; Cl133 0.91 0.26 18.47"}, "notes_on_the_results": {"doubts": ["By the surface after the step, Zn114–Cl131, Zn120–Cl131, O122–Ti129 and O128–Ti129 formed, and Ti129–Cl131 parted too. The equation doesn't show that, and the energies include it."]}, "run_times": ["search for the step's paths with the learned potential PET-MAD and D3(BJ) (133 atoms): 3,628 s on 16 vCPUs (AMD EPYC).", "first guesses at the step's saddles with the learned potential PET-MAD and D3(BJ) (133 atoms): 406 s on 16 vCPUs (AMD EPYC).", "searches for saddles and their ends with a learned potential, and not DFT, 3 runs (133 atoms): 11 to 65 s each on one shared H100.", "turning groups about their bonds, with no energies: 3 s on 4 vCPUs (AMD EPYC).", "relaxations with a learned potential, and not DFT, 2 runs (133 atoms): 26 to 28 s each on one shared H100.", "checks of the proposed structures with the learned potential PET-MAD and D3(BJ), 2 runs (133 atoms): 13 to 122 s each on 8 vCPUs (Intel Xeon).", "r²SCAN+rVV10 relaxation in VASP, with the learned potential PET-MAD choosing the steps, 8 runs (128 to 133 atoms): 875 to 1,622 s each on 32 vCPUs (AMD EPYC, Intel Xeon).", "r²SCAN+rVV10 single point in VASP, after a rough start in RPBE, 8 runs (128 to 133 atoms): 564 to 1,757 s each on 32 vCPUs (AMD EPYC, Intel Xeon).", "r²SCAN+rVV10 relaxation of a molecule in VASP, with the learned potential PET-MAD choosing the steps (5 atoms): 191 s on 8 vCPUs (AMD EPYC).", "r²SCAN+rVV10 single point of a molecule in VASP, after a rough start in RPBE (5 atoms): 210 s on 8 vCPUs (AMD EPYC).", "r²SCAN+rVV10 search for saddles and their ends in VASP, with the learned potential PET-MAD choosing the steps (133 atoms): 87,057 s on 32 vCPUs (AMD EPYC).", "search for the lowest product with the learned potential PET-MAD and D3(BJ) (133 atoms): 409 s on 16 vCPUs (Intel Xeon).", "rev-vdW-DF2 single point in VASP, after a rough start in RPBE, 4 runs (128 to 133 atoms): 997 to 2,168 s each on 16 vCPUs (AMD EPYC, Intel Xeon).", "RPBE single point in VASP, after a rough start in RPBE, 4 runs (128 to 133 atoms): 532 to 1,521 s each on 16 vCPUs (AMD EPYC, Intel Xeon).", "HSE06-D3(BJ) single point in VASP, after a rough start in RPBE, 4 runs (128 to 133 atoms): 1,598 to 2,567 s each on 32 vCPUs (AMD EPYC, Intel Xeon).", "rev-vdW-DF2 single point of a molecule in VASP, after a rough start in RPBE (5 atoms): 841 s on 8 vCPUs (AMD EPYC).", "RPBE single point of a molecule in VASP, after a rough start in RPBE (5 atoms): 155 s on 8 vCPUs (AMD EPYC).", "HSE06-D3(BJ) single point of a molecule in VASP, after a rough start in RPBE (5 atoms): 67 s on 8 vCPUs (AMD EPYC).", "r²SCAN+rVV10 force constants by finite differences in VASP, 3 runs (128 to 133 atoms): 15,025 to 26,555 s each on 32 vCPUs (AMD EPYC, Intel Xeon).", "r²SCAN+rVV10 force constants by finite differences in VASP (5 atoms): 1,065 s on 8 vCPUs (Intel Xeon)."]}